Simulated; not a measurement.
{"formula": "Y3GeO5(OH)3", "space_group": "P2_1/m", "property": "electric field gradients and quadrupole couplings", "method": {"name": "r²SCAN", "program": "dft", "known_error": "In our tests on 74 crystals, 83 quadrupole couplings of various elements lay typically 10% from the measured ones, and within 25% four times in five, though small ones can be far off."}, "notes": ["The gradients are for atoms at rest. Vzz is the tensor's principal value of largest size. A coupling is the size of eQVzz/h, for the isotope's tabulated quadrupole moment Q (Stone, IAEA, INDC(NDS)-0833, 2021). A site's number counts its element's sites in the structure's order.", "Our tests had no ²H. Where water or a CH₃, NH₃ or NH₄ group turns, a measured coupling is an average, and can be far smaller.", "The remaining notes are on the crystal's structure and ground state.", "The gap in r²SCAN is typically 20 to 30% too narrow, by our tests."], "caution": "Some of these results are doubtful; see the notes after them.", "structure": {"cell": {"a": 5.499, "b": 10.254, "c": 5.875, "beta": 105.12}, "sites": [["Y", "2e", 0.2213, 0.25, 0.1896], ["Y", "4f", 0.3162, 0.0431, 0.699], ["Ge", "2e", 0.8064, 0.25, 0.5267], ["O", "2e", 0.4445, 0.25, 0.8979], ["O", "2e", 0.9318, 0.25, 0.8363], ["O", "4f", 0.007, 0.627, 0.5938], ["O", "4f", 0.2705, 0.0184, 0.0674], ["O", "4f", 0.4542, 0.6306, 0.539], ["H", "2e", 0.6254, 0.25, 0.9091], ["H", "4f", 0.1596, 0.5507, 0.0903]], "relaxed_in": "r²SCAN", "starting_structure": "a guess, made by putting other elements into another crystal's structure, and relaxing or resizing it with learned potentials"}, "values": {"sites": {"Y1": {"Vzz_1e21_V_per_m2": -4.84, "asymmetry": 0.31}, "Y2": {"Vzz_1e21_V_per_m2": -4.71, "asymmetry": 0.33}, "Ge": {"Vzz_1e21_V_per_m2": 1.4, "asymmetry": 0.92, "isotope": "73Ge", "quadrupole_coupling_size_MHz": 6.63, "highest_NQR_line_MHz": 1.03}, "O1": {"Vzz_1e21_V_per_m2": 10.0, "asymmetry": 0.01, "Vzz_axis": "towards a neighbouring H", "isotope": "17O", "quadrupole_coupling_size_MHz": 6.21, "highest_NQR_line_MHz": 1.86}, "O2": {"Vzz_1e21_V_per_m2": 8.22, "asymmetry": 0.16, "Vzz_axis": "towards a neighbouring Ge", "isotope": "17O", "quadrupole_coupling_size_MHz": 5.09, "highest_NQR_line_MHz": 1.52}, "O3": {"Vzz_1e21_V_per_m2": 5.85, "asymmetry": 0.33, "Vzz_axis": "towards a neighbouring Ge", "isotope": "17O", "quadrupole_coupling_size_MHz": 3.62, "highest_NQR_line_MHz": 1.06}, "O4": {"Vzz_1e21_V_per_m2": 11.8, "asymmetry": 0.15, "Vzz_axis": "towards a neighbouring H", "isotope": "17O", "quadrupole_coupling_size_MHz": 7.3, "highest_NQR_line_MHz": 2.18}, "O5": {"Vzz_1e21_V_per_m2": 5.8, "asymmetry": 0.54, "Vzz_axis": "towards a neighbouring Ge", "isotope": "17O", "quadrupole_coupling_size_MHz": 3.59, "highest_NQR_line_MHz": 1.03}, "H1": {"Vzz_1e21_V_per_m2": 3.5, "asymmetry": 0.01, "isotope": "2H", "quadrupole_coupling_size_MHz": 0.242, "highest_NQR_line_MHz": 0.182}, "H2": {"Vzz_1e21_V_per_m2": 4.13, "asymmetry": 0.0, "isotope": "2H", "quadrupole_coupling_size_MHz": 0.286, "highest_NQR_line_MHz": 0.214}}}, "ground_state": {"method": "r²SCAN", "program": "dft", "energy_above_hull_meV_per_atom": 0, "magnetic_order": "none"}, "notes_on_the_results": {"notes": ["By Löwdin's projections, O1's p orbital along the axis of Vzz holds 1.51 electrons, and the two across it 1.78 each on average; O2's p orbital along the axis of Vzz holds 1.56 electrons, and the two across it 1.77 each on average; O4's p orbital along the axis of Vzz holds 1.49 electrons, and the two across it 1.79 each on average. These counts move charge from anions to cations, so they compare only between sites with like neighbours, and to about 0.03 electron. In our tests such counts followed large changes of a gradient, but not always those of about 10%.", "Where the asymmetry is near 1, Vzz's sign and axis say little."]}, "run_times": {"this_property": ["r²SCAN single point with electric field gradients (30 atoms, 126 k-points): 12 s on 16 vCPUs (Intel Xeon).", "r²SCAN single point (30 atoms, 126 k-points): 25 s on 16 vCPUs (Intel Xeon).", "Together these used 9.9 vCPU-minutes."]}}